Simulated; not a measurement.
{"formula": "SrNi2Rh", "space_group": "R-3m", "property": "magnetic ground state among collinear orders", "method": {"name": "r²SCAN", "program": "dft", "known_error": "On metals of V to Ni other than oxides and halides in our tests, it told rightly whether a magnet has a net moment or is an antiferromagnet in 82 of 96, made strong magnets' net moments 14% too large on average, and gave moments to 13 of 22 that have no magnetic order. Its competing phases and elements may have used any of our builds. Put on one zero, their energies agreed within 0.13 meV per atom in nine of ten, but about one magnetic run in fifty ended in another state."}, "notes": ["The moments are spins alone, and a site's is that within a sphere whose radius is about 0.4 of its atom's shortest bond.", "Moments that are too large can reverse the polarisation's sign, as they do in iron.", "In our tests r²SCAN made most magnetic metals' net moments too large, a few by over half. A weak moment can be several times too large, and even a large one may not be real."], "caution": "Some of these results are doubtful; see the notes after them.", "values": {"magnetic_order": "ferromagnetic", "kind_of_order_is_decided_in_this_method": false, "net_moment_μB_per_formula_unit": 0.76, "magnetisation_T": 0.11, "site_moments_μB": {"Ni": 0.31, "Rh": 0.27}, "spin_polarisation_at_fermi_level_percent": -74, "list_of_orders": [{"order": "parallel spins", "energy_meV_per_magnetic_atom": 0}, {"order": "spins opposed in none of the Ni–Rh pairs at 2.42 Å and all at 4.86 Å", "energy_meV_per_magnetic_atom": 1.1}, {"order": "spins opposed in 1/3 of the Ni–Rh pairs at 2.42 Å and none at 4.86 Å (0.1 μB on Rh)", "energy_meV_per_magnetic_atom": 2.6}, {"order": "spins opposed in 1/3 of the Ni–Rh pairs at 2.42 Å and all at 4.86 Å (0.2 μB on Rh)", "energy_meV_per_magnetic_atom": 4.3}]}, "structure": {"cell": {"a": 4.16, "c": 15.43}, "sites": [["Sr", "3a", 0, 0, 0], ["Ni", "6c", 0, 0, 0.185], ["Rh", "3b", 0, 0, 0.5]], "relaxed_in": "r²SCAN", "starting_structure": "a calculated one from the Alexandria database"}, "ground_state": {"method": "r²SCAN", "program": "dft", "energy_above_hull_meV_per_atom": 48}, "notes_on_the_results": {"notes": ["By their coarse meshes of k-points, the list's energies can be several meV off.", "The polarisation is averaged over about 0.1 eV, and is negative since it favours the minority spin.", "The magnetic order is undecided, since the lowest states are too close to rank with confidence. One of them has opposed spins and no net moment, and the values are for another. DFT often gives a metal weak moments that the real one lacks, so this one's may not be real.", "This is the lowest state found from ten collinear starts. The list's distances and energies, per Ni or Rh atom, are from rougher runs with fewer k-points, on the structure relaxed from parallel spins. With the full k-points, and relaxed only where that promised a gain, the best other state lies 0.5 meV per Ni or Rh atom higher. The list leaves out the state without moments, which lies at +13.0."]}}